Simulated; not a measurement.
{"material": "Ti₂Cu₃ on Si(110)", "family": "metallic compounds on silicon and germanium", "design": {"semiconductor": "Si", "face": "(110)", "contact": "Ti2Cu3"}, "name": "Ti₂Cu₃ on Si(110)", "semiconductor": "Si", "semiconductor_face": "(110)", "contact": "Ti2Cu3", "contact_structure": "relaxed from COD 1525232", "contact_space_group": "P4/nmm", "spin": "none, so any magnetic order is left out", "terminating_element": null, "segregated_element": null, "method": "Periodic cells of alternating semiconductor and contact, each with two interfaces and its own orientation of the contact, which takes the strain. The learned potential PET-MAD chose each cell's endings and arrangement. Our DFT code then relaxed all but the semiconductor's middle in r²SCAN (PAW, 480 eV). A barrier joins r²SCAN's Fermi level to the bulk's HSE06 band edges through the electrostatic potential in that middle, with spin–orbit coupling in the valence edge. It and the interface energy are means of the cell's two interfaces. The interface energy is against the bulk semiconductor and the strained contact, whose strain energy is the learned potential's, at the chemical potentials given, and against the pure element for any added atoms. A relaxation has settled once its forces are under 0.12 eV/Å and the next step promises under 0.03 eV, or once they are under 0.35 eV/Å and two steps have gained under 0.03 eV.", "check_against_measurements": {"summary": "This method failed its comparison with measurements on such contacts. Against published barriers of 12 compound contacts on Si and Ge, half of them sputtered nitrides and most with one reading, it was 0.30 eV off (root mean square). The difference between two contacts was 0.36 eV off, which is worse than the 0.26 eV of predicting none, and had the right sign in only 7 of 18 pairs that differ by 0.2 eV or more. Three of the nitrides, including the worst miss, had an amorphous layer at the interface, which the calculation lacks, but it fails without them too. SiGe and interface energies are unchecked. So these values are this method's, and aren't known to be a real contact's.", "properties": {}}, "notes": ["every interface is clean and at 0 K; the search lets the outer 3 to 4 Å of each crystal mix, which for a reactive metal can take up most or all of the contact, as that may be only 11 Å thick", "the search is short and can miss the lowest arrangement, and the barriers have no image lowering or band bending", "the k-mesh is shifted to leave out the zone's centre, so states at a band's very edge aren't sampled; a negative barrier means that the Fermi level lies in the band, and its size is rough", "VASP supplied the band edges' small steps from the k-mesh to the true extrema, and the spin–orbit shift"], "caution": "Some of these results are doubtful; see the notes after them.", "electron_barrier_eV": 0.34, "hole_barrier_eV": 0.77, "hse06_band_gap_eV": 1.12, "interface_energy_J_per_m2": -0.14, "values_are": "means over the cells", "cells_without_a_result": 0, "barrier_standard_error_eV": 0.09, "barrier_standard_error_is": "from the difference between a cell's two interfaces", "chemical_potentials_against_the_elements_eV": {"Si": 0.0, "Ti": -0.16, "Cu": -0.11}, "cells": [{"contact_face": "(001)", "contact_strains_percent": [0.6, -5.2], "area_angstrom2": 83.7, "formula": "Cu54Si107Ti56", "electron_barrier_eV": 0.36, "hole_barrier_eV": 0.76, "interface_energy_J_per_m2": -0.13, "depth_of_the_deepest_atom_whose_bonding_differs_from_the_bulks_angstrom": 5.8, "k_mesh": [4, 4, 1], "largest_force_eV_per_angstrom": 0.043, "relaxation_settled": true, "thickest_mixed_layer_angstrom": 3.2, "contact_atoms": 110, "contact_atoms_over_3.6_angstrom_from_the_semiconductors": 68, "structure_from_the_learned_potential": {"lattice_angstrom": [[7.693, 5.44, 0.0], [-7.693, 5.44, 0.0], [1.559, 3.185, 42.576]], "species": ["Cu", "Cu", "Cu", "Cu", "Cu", "Cu", "Cu", "Cu", "Cu", "Ti", "Ti", "Ti", "Ti", "Ti", "Ti", "Ti", "Ti", "Ti", "Si", "Si", "Ti", "Ti", "Ti", "Ti", "Ti", "Ti", "Ti", "Si", "Ti", "Si", "Si", "Si", "Ti", "Si", "Si", "Si", "Si", "Si", "Ti", "Si", "Si", "Si", "Si", "Si", "Si", "Si", "Si", "Si", "Si", "Si", "Si", "Si", "Si", "Si", "Si", "Si", "Si", "Si", "Si", "Si", "Si", "Si", "Si", "Si", "Si", "Si", "Si", "Si", "Si", "Si", "Si", "Si", "Si", "Si", "Si", "Si", "Si", "Si", "Si", "Si", "Si", "Si", "Si", "Si", "Si", "Si", "Si", "Si", "Si", "Si", "Si", "Si", "Si", "Si", "Si", "Si", "Si", "Si", "Si", "Si", "Si", "Si", "Si", "Si", "Si", "Si", "Si", "Si", "Si", "Si", "Si", "Si", "Si", "Si", "Si", "Si", "Si", "Si", "Si", "Si", "Si", "Si", "Si", "Si", "Si", "Si", "Ti", "Si", "Si", "Si", "Ti", "Si", "Ti", "Si", "Si", "Ti", "Si", "Ti", "Ti", "Ti", "Ti", "Ti", "Ti", "Si", "Si", "Ti", "Ti", "Ti", "Ti", "Ti", "Ti", "Ti", "Ti", "Ti", "Cu", "Cu", "Cu", "Cu", "Cu", "Cu", "Cu", "Cu", "Cu", "Cu", "Cu", "Cu", "Cu", "Cu", "Cu", "Cu", "Cu", "Cu", "Ti", "Ti", "Ti", "Ti", "Ti", "Ti", "Ti", "Ti", "Ti", "Cu", "Cu", "Cu", "Cu", "Cu", "Cu", "Cu", "Cu", "Cu", "Cu", "Cu", "Cu", "Cu", "Cu", "Cu", "Cu", "Cu", "Cu", "Ti", "Ti", "Ti", "Ti", "Ti", "Ti", "Ti", "Ti", "Ti", "Cu", "Cu", "Cu", "Cu", "Cu", "Cu", "Cu", "Cu", "Cu"], "cartesian_positions_angstrom": [[-1.57, 7.235, -15.796], [3.546, 3.567, -15.732], [0.978, 5.417, -15.678], [0.206, 9.859, -15.645], [-0.723, 2.917, -15.59], [-3.351, 4.618, -15.615], [5.274, 6.109, -15.582], [-5.977, 6.628, -15.581], [2.793, 7.826, -15.573], [-3.687, 6.83, -14.437], [0.527, 7.644, -14.391], [-1.886, 9.424, -14.381], [-1.229, 5.056, -14.341], [3.097, 5.6, -14.123], [1.435, 3.326, -14.066], [-5.455, 4.524, -13.987], [-2.856, 2.599, -13.923], [-0.296, 1.006, -13.811], [0.744, 5.582, -12.907], [3.884, 3.366, -12.902], [-1.525, 7.299, -12.699], [2.325, 7.586, -12.319], [-3.229, 4.989, -12.417], [-0.013, 9.58, -12.231], [-5.51, 6.817, -12.238], [5.121, 5.644, -12.15], [-0.699, 3.463, -11.904], [-3.198, 2.726, -11.34], [2.38, 4.459, -11.321], [-0.069, 1.03, -11.14], [-5.41, 4.392, -11.239], [-1.607, 5.801, -10.711], [-2.9, 8.215, -10.327], [-1.037, 10.115, -9.877], [2.163, 6.674, -9.859], [2.124, 2.203, -9.837], [0.406, 4.965, -9.769], [-3.993, 5.711, -9.777], [-0.15, 7.735, -9.747], [-1.9, 1.671, -9.712], [4.142, 5.328, -9.579], [-1.652, 6.033, -8.396], [1.956, 8.09, -7.853], [-3.882, 4.187, -7.858], [0.021, 9.551, -7.766], [3.874, 4.083, -7.615], [-1.954, 2.791, -7.665], [-1.886, 8.213, -7.591], [1.914, 2.769, -7.606], [-0.022, 4.103, -7.619], [1.93, 6.842, -5.816], [-1.943, 6.767, -5.728], [-1.924, 1.368, -5.785], [1.944, 1.34, -5.761], [-3.863, 5.398, -5.804], [0.017, 0.003, -5.805], [0.017, 5.479, -5.732], [3.853, 5.477, -5.734], [-3.846, 4.08, -3.846], [0.0, 9.519, -3.846], [0.0, 4.08, -3.846], [3.846, 4.08, -3.846], [-1.923, 8.159, -3.846], [1.923, 2.72, -3.846], [1.923, 8.159, -3.846], [-1.923, 2.72, -3.846], [-1.923, 6.8, -1.923], [1.923, 1.36, -1.923], [1.923, 6.8, -1.923], [-1.923, 1.36, -1.923], [-7.693, 5.44, -1.923], [3.846, 5.44, -1.923], [-3.846, 5.44, -1.923], [0.0, 5.44, -1.923], [0.0, 9.519, 0.0], [3.846, 4.08, 0.0], [-3.846, 4.08, 0.0], [0.0, 4.08, 0.0], [1.923, 2.72, 0.0], [-1.923, 2.72, 0.0], [-1.923, 8.159, 0.0], [1.923, 8.159, 0.0], [1.923, 1.36, 1.923], [-1.923, 1.36, 1.923], [-1.923, 6.8, 1.923], [1.923, 6.8, 1.923], [3.846, 5.44, 1.923], [0.0, 5.44, 1.923], [-7.693, 5.44, 1.923], [-3.846, 5.44, 1.923], [3.846, 4.08, 3.846], [0.0, 4.08, 3.846], [0.0, 9.519, 3.846], [-3.846, 4.08, 3.846], [-1.923, 2.72, 3.846], [1.923, 8.159, 3.846], [1.923, 2.72, 3.846], [-1.923, 8.159, 3.846], [-1.932, 1.367, 5.79], [1.914, 6.775, 5.751], [1.935, 1.351, 5.764], [-1.929, 6.823, 5.796], [-0.014, 5.439, 5.759], [-3.832, 5.439, 5.757], [3.844, 5.428, 5.794], [-0.014, 0.027, 5.758], [-3.846, 4.017, 7.624], [1.879, 8.196, 7.611], [0.027, 4.038, 7.646], [-0.028, 9.549, 7.673], [1.938, 2.688, 7.697], [-1.95, 8.184, 7.752], [-1.909, 2.688, 7.75], [3.816, 4.107, 7.766], [0.089, 5.526, 9.455], [-3.792, 5.307, 9.545], [-1.928, 6.688, 9.583], [-5.689, 6.688, 9.57], [1.9, 7.014, 9.623], [3.777, 5.578, 9.644], [-1.889, 1.354, 9.752], [0.198, 10.536, 9.79], [1.29, 8.863, 11.128], [0.52, 4.005, 11.161], [2.482, 2.575, 11.476], [-4.1, 4.033, 11.494], [0.017, 1.517, 11.523], [2.916, 4.974, 11.786], [-1.87, 7.291, 11.818], [-2.54, 2.258, 11.998], [0.71, 6.493, 12.214], [5.271, 5.368, 12.423], [-0.664, 9.202, 12.931], [-3.616, 5.913, 12.979], [-0.934, 3.813, 13.004], [4.145, 3.102, 13.403], [1.857, 1.426, 13.484], [-5.742, 4.365, 13.534], [1.41, 3.952, 13.79], [3.333, 6.411, 13.98], [-1.29, 6.111, 14.068], [-0.759, 1.458, 14.095], [-3.138, 3.615, 14.118], [0.599, 7.916, 14.583], [5.471, 4.864, 14.765], [-3.651, 5.818, 15.595], [-0.861, 3.784, 15.714], [0.161, 10.278, 15.789], [-1.755, 8.068, 15.882], [0.936, 5.893, 15.89], [1.636, 1.97, 15.908], [3.336, 4.31, 15.945], [2.619, 8.546, 15.97], [5.047, 6.962, 16.108], [-1.377, 5.904, 17.226], [-3.017, 3.784, 17.264], [-0.426, 1.58, 17.333], [0.433, 8.144, 17.346], [5.576, 4.753, 17.39], [-5.491, 5.271, 17.372], [-3.892, 7.699, 17.387], [2.919, 6.413, 17.448], [1.244, 3.934, 17.458], [5.058, 6.922, 18.656], [-0.918, 3.75, 18.564], [0.774, 6.079, 18.625], [0.058, 10.338, 18.568], [1.718, 1.874, 18.679], [3.413, 4.348, 18.664], [2.591, 8.583, 18.624], [-3.442, 5.687, 18.672], [-1.741, 8.014, 18.613], [5.557, 4.715, 20.041], [-0.45, 1.623, 20.02], [1.244, 4.019, 20.086], [0.418, 8.269, 20.032], [-5.561, 5.244, 20.096], [-3.852, 7.726, 20.122], [2.944, 6.474, 20.082], [-3.021, 3.518, 20.063], [-1.308, 5.878, 20.026], [5.094, 6.821, 21.491], [-0.898, 3.746, 21.486], [0.826, 6.168, 21.488], [-0.007, 10.392, 21.499], [1.685, 1.914, 21.516], [3.396, 4.391, 21.519], [2.548, 8.582, 21.513], [-3.425, 5.606, 21.53], [-1.698, 8.011, 21.494], [5.52, 4.677, 22.76], [-0.461, 1.64, 22.753], [1.248, 4.059, 22.753], [0.436, 8.291, 22.768], [-5.545, 5.261, 22.795], [-3.862, 7.713, 22.784], [2.966, 6.493, 22.784], [-3.034, 3.477, 22.782], [-1.289, 5.873, 22.744], [5.089, 6.776, 24.211], [-0.896, 3.762, 24.185], [0.844, 6.184, 24.189], [-0.018, 10.411, 24.181], [1.694, 1.969, 24.206], [3.365, 4.367, 24.245], [2.556, 8.613, 24.259], [-3.404, 5.592, 24.25], [-1.726, 7.973, 24.191], [5.498, 4.586, 25.589], [-0.424, 1.707, 25.599], [1.186, 4.101, 25.619], [0.372, 8.242, 25.626], [-5.525, 5.355, 25.62], [-3.85, 7.699, 25.675], [2.935, 6.472, 25.69], [-2.976, 3.474, 25.687], [-1.238, 5.854, 25.632]]}, "structure_relaxed_in_r2scan": {"lattice_angstrom": [[7.693, 5.44, 0.0], [-7.693, 5.44, 0.0], [1.556, 3.182, 42.561]], "species": ["Cu", "Cu", "Cu", "Cu", "Cu", "Cu", "Cu", "Cu", "Cu", "Ti", "Ti", "Ti", "Ti", "Ti", "Ti", "Ti", "Ti", "Ti", "Si", "Si", "Ti", "Ti", "Ti", "Ti", "Ti", "Ti", "Ti", "Si", "Ti", "Si", "Si", "Si", "Ti", "Si", "Si", "Si", "Si", "Si", "Ti", "Si", "Si", "Si", "Si", "Si", "Si", "Si", "Si", "Si", "Si", "Si", "Si", "Si", "Si", "Si", "Si", "Si", "Si", "Si", "Si", "Si", "Si", "Si", "Si", "Si", "Si", "Si", "Si", "Si", "Si", "Si", "Si", "Si", "Si", "Si", "Si", "Si", "Si", "Si", "Si", "Si", "Si", "Si", "Si", "Si", "Si", "Si", "Si", "Si", "Si", "Si", "Si", "Si", "Si", "Si", "Si", "Si", "Si", "Si", "Si", "Si", "Si", "Si", "Si", "Si", "Si", "Si", "Si", "Si", "Si", "Si", "Si", "Si", "Si", "Si", "Si", "Si", "Si", "Si", "Si", "Si", "Si", "Si", "Si", "Si", "Si", "Si", "Ti", "Si", "Si", "Si", "Ti", "Si", "Ti", "Si", "Si", "Ti", "Si", "Ti", "Ti", "Ti", "Ti", "Ti", "Ti", "Si", "Si", "Ti", "Ti", "Ti", "Ti", "Ti", "Ti", "Ti", "Ti", "Ti", "Cu", "Cu", "Cu", "Cu", "Cu", "Cu", "Cu", "Cu", "Cu", "Cu", "Cu", "Cu", "Cu", "Cu", "Cu", "Cu", "Cu", "Cu", "Ti", "Ti", "Ti", "Ti", "Ti", "Ti", "Ti", "Ti", "Ti", "Cu", "Cu", "Cu", "Cu", "Cu", "Cu", "Cu", "Cu", "Cu", "Cu", "Cu", "Cu", "Cu", "Cu", "Cu", "Cu", "Cu", "Cu", "Ti", "Ti", "Ti", "Ti", "Ti", "Ti", "Ti", "Ti", "Ti", "Cu", "Cu", "Cu", "Cu", "Cu", "Cu", "Cu", "Cu", "Cu"], "cartesian_positions_angstrom": [[-1.552, 7.211, -15.773], [3.554, 3.587, -15.74], [0.981, 5.408, -15.683], [0.198, 9.804, -15.659], [-0.71, 2.914, -15.625], [-3.332, 4.676, -15.639], [5.273, 6.077, -15.608], [-5.945, 6.622, -15.608], [2.781, 7.834, -15.569], [-3.68, 6.868, -14.422], [0.543, 7.626, -14.367], [-1.9, 9.414, -14.356], [-1.202, 5.031, -14.319], [3.116, 5.589, -14.116], [1.439, 3.307, -14.077], [-5.448, 4.543, -14.02], [-2.834, 2.613, -13.964], [-0.304, 0.99, -13.837], [0.783, 5.545, -12.915], [3.868, 3.36, -12.872], [-1.502, 7.281, -12.707], [2.342, 7.574, -12.346], [-3.225, 5.004, -12.465], [-0.005, 9.548, -12.246], [-5.546, 6.812, -12.211], [5.097, 5.673, -12.196], [-0.691, 3.469, -11.887], [-3.195, 2.757, -11.371], [2.421, 4.488, -11.287], [-0.096, 0.999, -11.162], [-5.376, 4.37, -11.282], [-1.603, 5.786, -10.71], [-2.897, 8.196, -10.356], [-1.025, 10.096, -9.887], [2.18, 6.686, -9.866], [2.092, 2.304, -9.867], [0.417, 5.009, -9.774], [-4.083, 5.765, -9.813], [-0.183, 7.702, -9.688], [-1.892, 1.664, -9.73], [4.199, 5.28, -9.58], [-1.719, 6.029, -8.411], [2.006, 8.081, -7.858], [-3.859, 4.231, -7.868], [0.038, 9.526, -7.775], [3.874, 4.091, -7.589], [-1.954, 2.792, -7.678], [-1.896, 8.199, -7.582], [1.908, 2.78, -7.602], [-0.031, 4.113, -7.627], [1.924, 6.844, -5.818], [-1.955, 6.773, -5.716], [-1.928, 1.37, -5.792], [1.933, 1.337, -5.762], [-3.866, 5.404, -5.793], [0.007, -0.005, -5.807], [0.006, 5.479, -5.731], [3.848, 5.483, -5.723], [-3.846, 4.08, -3.846], [0.0, 9.519, -3.846], [0.0, 4.08, -3.846], [3.846, 4.08, -3.846], [-1.923, 8.159, -3.846], [1.923, 2.72, -3.846], [1.923, 8.159, -3.846], [-1.923, 2.72, -3.846], [-1.923, 6.8, -1.923], [1.923, 1.36, -1.923], [1.923, 6.8, -1.923], [-1.923, 1.36, -1.923], [-7.693, 5.44, -1.923], [3.846, 5.44, -1.923], [-3.846, 5.44, -1.923], [0.0, 5.44, -1.923], [0.0, 9.519, 0.0], [3.846, 4.08, 0.0], [-3.846, 4.08, 0.0], [0.0, 4.08, 0.0], [1.923, 2.72, 0.0], [-1.923, 2.72, 0.0], [-1.923, 8.159, 0.0], [1.923, 8.159, 0.0], [1.923, 1.36, 1.923], [-1.923, 1.36, 1.923], [-1.923, 6.8, 1.923], [1.923, 6.8, 1.923], [3.846, 5.44, 1.923], [0.0, 5.44, 1.923], [-7.693, 5.44, 1.923], [-3.846, 5.44, 1.923], [3.846, 4.08, 3.846], [0.0, 4.08, 3.846], [0.0, 9.519, 3.846], [-3.846, 4.08, 3.846], [-1.923, 2.72, 3.846], [1.923, 8.159, 3.846], [1.923, 2.72, 3.846], [-1.923, 8.159, 3.846], [-1.93, 1.377, 5.789], [1.914, 6.779, 5.751], [1.93, 1.357, 5.764], [-1.926, 6.825, 5.795], [-0.013, 5.439, 5.757], [-3.833, 5.451, 5.754], [3.85, 5.437, 5.79], [-0.018, 0.031, 5.755], [-3.862, 4.025, 7.614], [1.864, 8.204, 7.607], [0.019, 4.052, 7.657], [-0.042, 9.56, 7.666], [1.939, 2.704, 7.692], [-1.955, 8.187, 7.742], [-1.922, 2.702, 7.751], [3.818, 4.116, 7.754], [0.074, 5.554, 9.459], [-3.79, 5.307, 9.54], [-1.945, 6.712, 9.588], [-5.657, 6.72, 9.563], [1.898, 7.026, 9.617], [3.758, 5.577, 9.639], [-1.923, 1.394, 9.766], [0.222, 10.578, 9.769], [1.286, 8.911, 11.105], [0.496, 4.03, 11.179], [2.473, 2.609, 11.471], [-4.101, 4.052, 11.506], [0.011, 1.547, 11.509], [2.91, 4.993, 11.803], [-1.869, 7.31, 11.813], [-2.579, 2.241, 12.023], [0.719, 6.525, 12.19], [5.275, 5.349, 12.382], [-0.663, 9.204, 12.929], [-3.627, 5.937, 13.034], [-0.928, 3.784, 13.006], [4.149, 3.113, 13.41], [1.849, 1.433, 13.452], [-5.728, 4.364, 13.541], [1.407, 3.942, 13.852], [3.321, 6.429, 14.016], [-1.291, 6.118, 14.054], [-0.711, 1.443, 14.115], [-3.144, 3.588, 14.128], [0.608, 7.916, 14.574], [5.493, 4.862, 14.736], [-3.594, 5.761, 15.648], [-0.853, 3.775, 15.716], [0.141, 10.274, 15.799], [-1.754, 8.063, 15.843], [0.932, 5.919, 15.894], [1.669, 1.945, 15.888], [3.358, 4.294, 15.914], [2.606, 8.541, 15.974], [5.067, 6.93, 16.082], [-1.359, 5.893, 17.248], [-3.004, 3.716, 17.299], [-0.411, 1.579, 17.337], [0.426, 8.143, 17.366], [5.567, 4.73, 17.396], [-5.506, 5.252, 17.385], [-3.87, 7.702, 17.399], [2.945, 6.416, 17.424], [1.267, 3.933, 17.43], [5.075, 6.904, 18.655], [-0.894, 3.737, 18.563], [0.81, 6.07, 18.622], [0.039, 10.322, 18.576], [1.722, 1.865, 18.663], [3.415, 4.362, 18.657], [2.589, 8.562, 18.631], [-3.437, 5.67, 18.646], [-1.729, 8.015, 18.611], [5.56, 4.709, 20.052], [-0.448, 1.6, 20.034], [1.247, 3.997, 20.075], [0.419, 8.245, 20.042], [-5.557, 5.23, 20.076], [-3.848, 7.725, 20.097], [2.955, 6.47, 20.076], [-2.999, 3.53, 20.061], [-1.299, 5.871, 20.029], [5.09, 6.829, 21.504], [-0.883, 3.73, 21.505], [0.844, 6.134, 21.501], [0.005, 10.367, 21.508], [1.697, 1.896, 21.513], [3.389, 4.392, 21.519], [2.56, 8.577, 21.514], [-3.434, 5.621, 21.528], [-1.706, 8.003, 21.503], [5.523, 4.68, 22.746], [-0.447, 1.616, 22.739], [1.256, 4.029, 22.743], [0.438, 8.254, 22.747], [-5.544, 5.248, 22.771], [-3.864, 7.725, 22.761], [2.965, 6.487, 22.768], [-3.025, 3.498, 22.761], [-1.285, 5.86, 22.725], [5.097, 6.789, 24.192], [-0.886, 3.748, 24.198], [0.841, 6.155, 24.192], [-0.012, 10.386, 24.164], [1.703, 1.953, 24.192], [3.373, 4.368, 24.233], [2.559, 8.598, 24.232], [-3.399, 5.6, 24.229], [-1.724, 7.96, 24.175], [5.522, 4.606, 25.573], [-0.417, 1.66, 25.591], [1.214, 4.073, 25.634], [0.383, 8.236, 25.607], [-5.528, 5.325, 25.605], [-3.849, 7.69, 25.665], [2.95, 6.476, 25.67], [-2.996, 3.485, 25.669], [-1.263, 5.855, 25.65]]}}, {"contact_face": "(001)", "contact_strains_percent": [0.6, -5.2], "area_angstrom2": 83.7, "formula": "Cu54Si108Ti54", "electron_barrier_eV": 0.32, "hole_barrier_eV": 0.8, "interface_energy_J_per_m2": -0.26, "depth_of_the_deepest_atom_whose_bonding_differs_from_the_bulks_angstrom": 3.9, "k_mesh": [4, 2, 1], "largest_force_eV_per_angstrom": 0.067, "relaxation_settled": true, "thickest_mixed_layer_angstrom": 3.6, "contact_atoms": 108, "contact_atoms_over_3.6_angstrom_from_the_semiconductors": 70, "structure_from_the_learned_potential": {"lattice_angstrom": [[3.846, 5.44, 0.0], [-11.539, 5.44, 0.0], [2.145, 3.136, 42.371]], "species": ["Cu", "Cu", "Cu", "Cu", "Cu", "Cu", "Cu", "Cu", "Cu", "Ti", "Ti", "Ti", "Ti", "Ti", "Ti", "Ti", "Ti", "Ti", "Si", "Si", "Si", "Ti", "Ti", "Ti", "Ti", "Ti", "Ti", "Si", "Si", "Si", "Ti", "Si", "Si", "Si", "Ti", "Si", "Si", "Si", "Si", "Si", "Si", "Si", "Si", "Si", "Si", "Si", "Si", "Si", "Si", "Si", "Si", "Si", "Si", "Si", "Si", "Si", "Si", "Si", "Si", "Si", "Si", "Si", "Si", "Si", "Si", "Si", "Si", "Si", "Si", "Si", "Si", "Si", "Si", "Si", "Si", "Si", "Si", "Si", "Si", "Si", "Si", "Si", "Si", "Si", "Si", "Si", "Si", "Si", "Si", "Si", "Si", "Si", "Si", "Si", "Si", "Si", "Si", "Si", "Si", "Si", "Si", "Si", "Si", "Si", "Si", "Si", "Si", "Si", "Si", "Si", "Si", "Si", "Si", "Si", "Si", "Si", "Si", "Si", "Si", "Si", "Si", "Ti", "Si", "Ti", "Si", "Si", "Si", "Si", "Si", "Si", "Si", "Si", "Ti", "Si", "Si", "Ti", "Ti", "Ti", "Ti", "Si", "Ti", "Ti", "Ti", "Si", "Ti", "Ti", "Ti", "Ti", "Ti", "Ti", "Ti", "Ti", "Ti", "Cu", "Cu", "Cu", "Cu", "Cu", "Cu", "Cu", "Cu", "Cu", "Cu", "Cu", "Cu", "Cu", "Cu", "Cu", "Cu", "Cu", "Cu", "Ti", "Ti", "Ti", "Ti", "Ti", "Ti", "Ti", "Ti", "Ti", "Cu", "Cu", "Cu", "Cu", "Cu", "Cu", "Cu", "Cu", "Cu", "Cu", "Cu", "Cu", "Cu", "Cu", "Cu", "Cu", "Cu", "Cu", "Ti", "Ti", "Ti", "Ti", "Ti", "Ti", "Ti", "Ti", "Ti", "Cu", "Cu", "Cu", "Cu", "Cu", "Cu", "Cu", "Cu", "Cu"], "cartesian_positions_angstrom": [[0.185, 2.136, -17.328], [-3.103, 3.305, -17.3], [-6.15, 3.829, -17.287], [-8.719, 7.389, -17.283], [-8.776, 3.919, -17.321], [3.245, 5.055, -17.272], [-2.389, 5.831, -17.236], [0.378, 5.592, -17.2], [-5.647, 6.843, -17.203], [-1.119, 3.948, -15.959], [-6.945, 8.687, -15.977], [-0.839, 7.468, -15.894], [1.609, 3.626, -15.74], [-7.551, 5.486, -15.798], [-4.474, 5.018, -15.765], [-1.665, 1.276, -15.582], [-10.287, 6.142, -15.535], [-3.63, 7.923, -15.452], [-2.363, 5.695, -14.613], [-5.842, 6.881, -14.584], [-8.181, 10.098, -14.282], [0.208, 5.576, -14.109], [-2.952, 3.248, -13.918], [-5.472, 9.511, -13.762], [-8.299, 7.5, -13.757], [-0.04, 2.962, -13.44], [-6.206, 4.427, -13.567], [-1.438, 7.465, -13.444], [-10.515, 6.21, -12.92], [-1.636, 1.064, -12.877], [-4.032, 6.598, -12.889], [-7.635, 9.573, -11.791], [-5.915, 7.955, -11.641], [0.729, 4.757, -11.749], [-1.773, 5.446, -11.743], [-4.163, 4.236, -11.746], [1.895, 2.685, -11.569], [-7.902, 4.074, -11.561], [-1.934, 2.961, -11.416], [-2.15, 8.171, -11.322], [3.831, 5.438, -9.71], [-5.805, 6.754, -9.634], [-3.852, 5.412, -9.681], [-9.636, 6.815, -9.615], [-7.751, 5.408, -9.618], [-1.89, 1.46, -9.598], [0.079, 5.505, -9.605], [-1.912, 6.772, -9.483], [-7.696, 9.525, -7.75], [-5.788, 8.144, -7.716], [-3.821, 4.079, -7.714], [0.033, 4.1, -7.701], [1.927, 2.719, -7.688], [-7.72, 4.072, -7.688], [-1.882, 2.755, -7.66], [-5.766, 2.749, -7.626], [-5.778, 6.798, -5.778], [-1.918, 6.784, -5.746], [-9.617, 6.799, -5.767], [-1.902, 1.368, -5.762], [-7.7, 5.436, -5.766], [-3.852, 5.44, -5.78], [-11.533, 5.43, -5.793], [0.021, 5.453, -5.771], [-7.693, 4.08, -3.846], [-3.846, 4.08, -3.846], [-7.693, 9.519, -3.846], [0.0, 4.08, -3.846], [-5.77, 8.159, -3.846], [-5.77, 2.72, -3.846], [-9.616, 8.159, -3.846], [-1.923, 2.72, -3.846], [-5.77, 6.8, -1.923], [-1.923, 6.8, -1.923], [-9.616, 6.8, -1.923], [-1.923, 1.36, -1.923], [-7.693, 5.44, -1.923], [-3.846, 5.44, -1.923], [-11.539, 5.44, -1.923], [0.0, 5.44, -1.923], [-7.693, 4.08, 0.0], [-3.846, 4.08, 0.0], [-7.693, 9.519, 0.0], [0.0, 4.08, 0.0], [-5.77, 8.159, 0.0], [-5.77, 2.72, 0.0], [-9.616, 8.159, 0.0], [-1.923, 2.72, 0.0], [-5.77, 6.8, 1.923], [-1.923, 6.8, 1.923], [-9.616, 6.8, 1.923], [-1.923, 1.36, 1.923], [-7.693, 5.44, 1.923], [-3.846, 5.44, 1.923], [-11.539, 5.44, 1.923], [0.0, 5.44, 1.923], [-7.693, 4.08, 3.846], [-3.846, 4.08, 3.846], [-7.693, 9.519, 3.846], [0.0, 4.08, 3.846], [-5.77, 8.159, 3.846], [-5.77, 2.72, 3.846], [-9.616, 8.159, 3.846], [-1.923, 2.72, 3.846], [-5.81, 6.789, 5.749], [-1.895, 6.759, 5.751], [-9.644, 6.816, 5.812], [-1.91, 1.393, 5.771], [-7.719, 5.43, 5.836], [-3.866, 5.47, 5.727], [-11.556, 5.454, 5.712], [0.043, 5.443, 5.785], [-7.666, 9.692, 7.714], [-5.829, 8.155, 7.65], [-3.868, 4.122, 7.622], [-1.92, 2.838, 7.637], [0.019, 4.168, 7.778], [-1.863, 8.079, 7.683], [-7.672, 3.926, 7.722], [1.567, 2.371, 7.981], [0.218, 0.776, 9.128], [-7.782, 7.546, 9.353], [-2.08, 1.526, 9.556], [2.186, 4.436, 9.637], [-3.729, 5.54, 9.48], [-5.324, 7.226, 9.897], [-1.807, 7.061, 9.858], [-6.993, 9.626, 10.42], [-0.292, 5.134, 9.965], [-3.616, 9.013, 10.068], [-8.995, 5.632, 10.424], [1.656, 2.382, 11.058], [-6.716, 5.581, 11.53], [-4.487, 4.166, 11.197], [-1.312, 3.046, 11.196], [0.378, 7.213, 11.737], [-2.226, 5.272, 11.819], [-0.176, 0.8, 11.835], [-5.243, 9.012, 12.13], [-4.52, 6.427, 12.33], [-8.119, 8.911, 12.541], [-2.394, 8.103, 12.175], [0.582, 4.351, 12.27], [-8.738, 6.174, 12.941], [-4.34, 4.057, 13.754], [-1.459, 3.123, 13.808], [-6.55, 7.152, 14.085], [-0.842, 6.309, 14.029], [-7.286, 4.451, 14.223], [1.471, 2.511, 14.124], [2.134, 5.499, 14.11], [-6.636, 10.388, 14.293], [-3.672, 7.012, 14.482], [0.225, 4.418, 15.458], [-1.937, 8.275, 15.616], [-2.57, 4.946, 15.486], [-2.919, 1.888, 15.544], [-8.047, 8.8, 15.58], [-8.632, 6.263, 15.637], [-0.297, 1.524, 15.63], [-5.278, 5.392, 15.738], [-5.283, 8.779, 15.725], [-0.958, 6.295, 16.788], [-1.392, 3.306, 16.902], [2.216, 5.272, 16.768], [-3.844, 6.999, 16.978], [-4.0, 3.613, 16.952], [-6.659, 7.112, 16.876], [-7.292, 4.469, 16.899], [1.506, 2.646, 16.851], [-6.638, 10.574, 16.868], [-2.111, 8.125, 18.339], [-2.584, 5.11, 18.339], [-2.895, 1.775, 18.274], [-5.226, 8.713, 18.328], [-5.41, 5.455, 18.363], [-8.077, 9.013, 18.251], [-8.639, 6.253, 18.286], [0.356, 4.454, 18.283], [-0.142, 1.395, 18.328], [-0.925, 6.374, 19.774], [-1.393, 3.297, 19.747], [2.305, 5.269, 19.763], [-3.939, 6.989, 19.768], [-4.025, 3.507, 19.79], [-6.673, 7.122, 19.759], [-7.359, 4.532, 19.757], [1.56, 2.696, 19.744], [-6.577, 10.535, 19.734], [-2.213, 8.186, 21.008], [-2.66, 5.15, 21.002], [-2.768, 1.682, 20.991], [-5.253, 8.762, 21.001], [-5.342, 5.317, 20.986], [-7.96, 8.892, 20.955], [-8.691, 6.319, 20.989], [0.304, 4.55, 20.972], [-0.134, 1.469, 21.007], [-0.907, 6.314, 22.432], [-1.318, 3.275, 22.438], [2.228, 5.382, 22.429], [-3.918, 6.886, 22.442], [-4.141, 3.621, 22.454], [-6.723, 7.219, 22.427], [-7.315, 4.48, 22.448], [1.627, 2.664, 22.442], [-6.543, 10.462, 22.422], [-2.254, 8.182, 23.876], [-2.643, 5.117, 23.854], [-2.77, 1.726, 23.809], [-5.238, 8.773, 23.862], [-5.348, 5.288, 23.928], [-7.939, 8.857, 23.947], [-8.689, 6.302, 23.798], [0.286, 4.607, 23.929], [-0.125, 1.471, 23.871]]}, "structure_relaxed_in_r2scan": {"lattice_angstrom": [[3.846, 5.44, 0.0], [-11.539, 5.44, 0.0], [2.173, 3.146, 42.343]], "species": ["Cu", "Cu", "Cu", "Cu", "Cu", "Cu", "Cu", "Cu", "Cu", "Ti", "Ti", "Ti", "Ti", "Ti", "Ti", "Ti", "Ti", "Ti", "Si", "Si", "Si", "Ti", "Ti", "Ti", "Ti", "Ti", "Ti", "Si", "Si", "Si", "Ti", "Si", "Si", "Si", "Ti", "Si", "Si", "Si", "Si", "Si", "Si", "Si", "Si", "Si", "Si", "Si", "Si", "Si", "Si", "Si", "Si", "Si", "Si", "Si", "Si", "Si", "Si", "Si", "Si", "Si", "Si", "Si", "Si", "Si", "Si", "Si", "Si", "Si", "Si", "Si", "Si", "Si", "Si", "Si", "Si", "Si", "Si", "Si", "Si", "Si", "Si", "Si", "Si", "Si", "Si", "Si", "Si", "Si", "Si", "Si", "Si", "Si", "Si", "Si", "Si", "Si", "Si", "Si", "Si", "Si", "Si", "Si", "Si", "Si", "Si", "Si", "Si", "Si", "Si", "Si", "Si", "Si", "Si", "Si", "Si", "Si", "Si", "Si", "Si", "Si", "Si", "Ti", "Si", "Ti", "Si", "Si", "Si", "Si", "Si", "Si", "Si", "Si", "Ti", "Si", "Si", "Ti", "Ti", "Ti", "Ti", "Si", "Ti", "Ti", "Ti", "Si", "Ti", "Ti", "Ti", "Ti", "Ti", "Ti", "Ti", "Ti", "Ti", "Cu", "Cu", "Cu", "Cu", "Cu", "Cu", "Cu", "Cu", "Cu", "Cu", "Cu", "Cu", "Cu", "Cu", "Cu", "Cu", "Cu", "Cu", "Ti", "Ti", "Ti", "Ti", "Ti", "Ti", "Ti", "Ti", "Ti", "Cu", "Cu", "Cu", "Cu", "Cu", "Cu", "Cu", "Cu", "Cu", "Cu", "Cu", "Cu", "Cu", "Cu", "Cu", "Cu", "Cu", "Cu", "Ti", "Ti", "Ti", "Ti", "Ti", "Ti", "Ti", "Ti", "Ti", "Cu", "Cu", "Cu", "Cu", "Cu", "Cu", "Cu", "Cu", "Cu"], "cartesian_positions_angstrom": [[0.144, 2.125, -17.331], [-3.117, 3.266, -17.274], [-6.158, 3.801, -17.282], [-8.74, 7.381, -17.278], [-8.812, 3.935, -17.295], [3.225, 5.029, -17.266], [-2.423, 5.849, -17.231], [0.364, 5.563, -17.179], [-5.66, 6.829, -17.201], [-1.157, 3.958, -15.929], [-6.973, 8.661, -15.953], [-0.858, 7.43, -15.852], [1.58, 3.576, -15.698], [-7.558, 5.492, -15.786], [-4.48, 4.983, -15.765], [-1.671, 1.254, -15.557], [-10.31, 6.098, -15.545], [-3.649, 7.902, -15.491], [-2.392, 5.686, -14.594], [-5.837, 6.862, -14.59], [-8.192, 10.116, -14.253], [0.182, 5.521, -14.122], [-3.007, 3.295, -13.886], [-5.488, 9.543, -13.768], [-8.239, 7.53, -13.753], [-0.101, 2.948, -13.374], [-6.151, 4.384, -13.625], [-1.428, 7.411, -13.392], [-10.386, 6.281, -12.94], [-1.696, 1.05, -12.886], [-4.072, 6.542, -12.898], [-7.647, 9.631, -11.822], [-5.866, 8.031, -11.626], [0.752, 4.76, -11.761], [-1.771, 5.412, -11.736], [-4.212, 4.235, -11.712], [1.906, 2.695, -11.572], [-7.86, 4.154, -11.609], [-2.042, 2.941, -11.404], [-2.203, 8.146, -11.304], [3.849, 5.441, -9.729], [-5.783, 6.798, -9.634], [-3.855, 5.406, -9.669], [-9.625, 6.831, -9.618], [-7.72, 5.445, -9.638], [-1.902, 1.444, -9.599], [0.081, 5.463, -9.61], [-1.906, 6.755, -9.465], [-7.694, 9.541, -7.756], [-5.781, 8.163, -7.71], [-3.821, 4.076, -7.711], [0.036, 4.085, -7.697], [1.939, 2.717, -7.683], [-7.708, 4.09, -7.71], [-1.884, 2.741, -7.657], [-5.767, 2.746, -7.622], [-5.772, 6.809, -5.779], [-1.921, 6.783, -5.746], [-9.609, 6.799, -5.767], [-1.901, 1.365, -5.758], [-7.69, 5.435, -5.774], [-3.856, 5.436, -5.78], [-11.53, 5.431, -5.793], [0.019, 5.448, -5.775], [-7.693, 4.08, -3.846], [-3.846, 4.08, -3.846], [-7.693, 9.519, -3.846], [0.0, 4.08, -3.846], [-5.77, 8.159, -3.846], [-5.77, 2.72, -3.846], [-9.616, 8.159, -3.846], [-1.923, 2.72, -3.846], [-5.77, 6.8, -1.923], [-1.923, 6.8, -1.923], [-9.616, 6.8, -1.923], [-1.923, 1.36, -1.923], [-7.693, 5.44, -1.923], [-3.846, 5.44, -1.923], [-11.539, 5.44, -1.923], [0.0, 5.44, -1.923], [-7.693, 4.08, 0.0], [-3.846, 4.08, 0.0], [-7.693, 9.519, 0.0], [0.0, 4.08, 0.0], [-5.77, 8.159, 0.0], [-5.77, 2.72, 0.0], [-9.616, 8.159, 0.0], [-1.923, 2.72, 0.0], [-5.77, 6.8, 1.923], [-1.923, 6.8, 1.923], [-9.616, 6.8, 1.923], [-1.923, 1.36, 1.923], [-7.693, 5.44, 1.923], [-3.846, 5.44, 1.923], [-11.539, 5.44, 1.923], [0.0, 5.44, 1.923], [-7.693, 4.08, 3.846], [-3.846, 4.08, 3.846], [-7.693, 9.519, 3.846], [0.0, 4.08, 3.846], [-5.77, 8.159, 3.846], [-5.77, 2.72, 3.846], [-9.616, 8.159, 3.846], [-1.923, 2.72, 3.846], [-5.809, 6.784, 5.738], [-1.882, 6.757, 5.749], [-9.642, 6.824, 5.816], [-1.899, 1.41, 5.778], [-7.717, 5.425, 5.842], [-3.859, 5.469, 5.726], [-11.547, 5.455, 5.718], [0.059, 5.448, 5.779], [-7.685, 9.694, 7.72], [-5.832, 8.173, 7.623], [-3.89, 4.143, 7.636], [-1.934, 2.866, 7.649], [0.013, 4.202, 7.794], [-1.86, 8.049, 7.693], [-7.668, 3.912, 7.727], [1.533, 2.361, 7.989], [0.151, 0.812, 9.133], [-7.788, 7.574, 9.27], [-2.124, 1.594, 9.586], [2.177, 4.481, 9.598], [-3.748, 5.548, 9.507], [-5.347, 7.244, 9.898], [-1.794, 7.081, 9.889], [-6.942, 9.635, 10.338], [-0.271, 5.154, 10.019], [-3.606, 8.967, 10.086], [-8.981, 5.658, 10.372], [1.618, 2.426, 10.894], [-6.72, 5.579, 11.472], [-4.49, 4.152, 11.199], [-1.306, 3.029, 11.26], [0.348, 7.176, 11.759], [-2.234, 5.296, 11.812], [-0.054, 0.821, 11.873], [-5.252, 9.06, 12.167], [-4.555, 6.449, 12.292], [-8.155, 8.917, 12.471], [-2.383, 8.101, 12.222], [0.595, 4.318, 12.292], [-8.745, 6.188, 12.9], [-4.295, 4.014, 13.758], [-1.446, 3.103, 13.839], [-6.594, 7.163, 14.066], [-0.844, 6.274, 13.996], [-7.292, 4.468, 14.182], [1.492, 2.511, 14.154], [2.148, 5.526, 14.055], [-6.63, 10.387, 14.261], [-3.735, 7.032, 14.45], [0.25, 4.425, 15.472], [-1.961, 8.245, 15.572], [-2.587, 4.992, 15.514], [-2.918, 1.839, 15.556], [-8.038, 8.836, 15.577], [-8.628, 6.264, 15.629], [-0.274, 1.51, 15.65], [-5.28, 5.368, 15.726], [-5.284, 8.774, 15.702], [-0.952, 6.305, 16.801], [-1.407, 3.31, 16.864], [2.239, 5.265, 16.769], [-3.873, 7.009, 16.957], [-4.012, 3.564, 16.917], [-6.649, 7.109, 16.854], [-7.299, 4.472, 16.883], [1.54, 2.648, 16.856], [-6.616, 10.579, 16.871], [-2.116, 8.126, 18.307], [-2.62, 5.097, 18.294], [-2.867, 1.761, 18.271], [-5.233, 8.729, 18.321], [-5.398, 5.437, 18.356], [-8.041, 8.999, 18.257], [-8.622, 6.262, 18.286], [0.352, 4.46, 18.26], [-0.141, 1.418, 18.316], [-0.934, 6.357, 19.747], [-1.409, 3.32, 19.741], [2.31, 5.273, 19.749], [-3.949, 6.997, 19.755], [-4.04, 3.504, 19.77], [-6.66, 7.122, 19.757], [-7.348, 4.521, 19.754], [1.58, 2.693, 19.735], [-6.57, 10.559, 19.743], [-2.205, 8.172, 20.985], [-2.679, 5.157, 20.968], [-2.777, 1.683, 20.965], [-5.258, 8.776, 20.981], [-5.347, 5.319, 20.978], [-7.949, 8.901, 20.945], [-8.668, 6.319, 20.983], [0.311, 4.543, 20.946], [-0.141, 1.489, 20.978], [-0.907, 6.312, 22.403], [-1.336, 3.274, 22.418], [2.242, 5.369, 22.408], [-3.924, 6.894, 22.42], [-4.124, 3.607, 22.433], [-6.702, 7.209, 22.418], [-7.313, 4.476, 22.438], [1.629, 2.676, 22.426], [-6.543, 10.485, 22.415], [-2.231, 8.173, 23.858], [-2.637, 5.12, 23.851], [-2.783, 1.722, 23.804], [-5.238, 8.78, 23.858], [-5.352, 5.294, 23.904], [-7.933, 8.865, 23.919], [-8.674, 6.31, 23.788], [0.277, 4.59, 23.901], [-0.132, 1.481, 23.856]]}}, {"contact_face": "(001)", "contact_strains_percent": [6.7, 0.6], "area_angstrom2": 62.8, "formula": "Cu36Si77Ti40", "electron_barrier_eV": 0.35, "hole_barrier_eV": 0.76, "interface_energy_J_per_m2": -0.04, "rough_electron_barriers_at_the_semiconductors_upper_and_lower_faces_from_the_field_in_its_middle_eV": [0.1, 0.61], "depth_of_the_deepest_atom_whose_bonding_differs_from_the_bulks_angstrom": 4.0, "k_mesh": [4, 4, 1], "largest_force_eV_per_angstrom": 0.105, "relaxation_settled": true, "thickest_mixed_layer_angstrom": 2.3, "contact_atoms": 76, "contact_atoms_over_3.6_angstrom_from_the_semiconductors": 49, "structure_from_the_learned_potential": {"lattice_angstrom": [[3.846, 5.44, 0.0], [-7.693, 5.44, 0.0], [0.785, -4.487, 40.159]], "species": ["Cu", "Cu", "Cu", "Cu", "Cu", "Cu", "Ti", "Ti", "Ti", "Ti", "Ti", "Ti", "Ti", "Ti", "Ti", "Ti", "Ti", "Ti", "Si", "Si", "Si", "Si", "Si", "Si", "Si", "Ti", "Si", "Ti", "Si", "Si", "Si", "Si", "Si", "Si", "Si", "Si", "Si", "Si", "Si", "Si", "Si", "Si", "Si", "Si", "Si", "Si", "Si", "Si", "Si", "Si", "Si", "Si", "Si", "Si", "Si", "Si", "Si", "Si", "Si", "Si", "Si", "Si", "Si", "Si", "Si", "Si", "Si", "Si", "Si", "Si", "Si", "Si", "Si", "Si", "Si", "Si", "Si", "Si", "Si", "Si", "Si", "Si", "Si", "Si", "Si", "Si", "Si", "Ti", "Ti", "Si", "Si", "Si", "Si", "Si", "Si", "Si", "Si", "Si", "Si", "Ti", "Ti", "Ti", "Ti", "Ti", "Ti", "Ti", "Ti", "Ti", "Ti", "Ti", "Ti", "Cu", "Cu", "Cu", "Cu", "Cu", "Cu", "Cu", "Cu", "Cu", "Cu", "Cu", "Cu", "Ti", "Ti", "Ti", "Ti", "Ti", "Ti", "Cu", "Cu", "Cu", "Cu", "Cu", "Cu", "Cu", "Cu", "Cu", "Cu", "Cu", "Cu", "Ti", "Ti", "Ti", "Ti", "Ti", "Ti", "Cu", "Cu", "Cu", "Cu", "Cu", "Cu"], "cartesian_positions_angstrom": [[-3.244, 7.939, -15.656], [-5.198, 5.169, -15.663], [-0.696, 6.065, -15.63], [-0.079, 1.614, -15.639], [1.812, 4.327, -15.633], [-2.603, 3.42, -15.622], [-5.513, 7.484, -14.313], [-2.942, 5.669, -14.294], [-1.003, 8.325, -14.278], [-3.602, 10.192, -14.309], [1.522, 6.595, -14.295], [-0.388, 3.868, -14.19], [-3.259, 7.936, -12.732], [-5.215, 5.165, -12.81], [1.906, 4.307, -12.603], [-0.02, 1.555, -12.682], [-2.646, 3.539, -12.588], [-0.824, 6.027, -12.378], [-1.049, 8.364, -11.594], [1.515, 6.673, -11.766], [-3.493, 10.127, -11.575], [-5.413, 7.425, -11.579], [-0.242, 3.736, -11.445], [-3.262, 5.8, -11.384], [-1.121, 2.127, -9.957], [-5.494, 4.332, -9.651], [1.249, 5.109, -10.082], [0.179, 7.493, -9.576], [-7.691, 5.552, -9.413], [-5.68, 6.903, -9.339], [-3.493, 5.976, -9.01], [-1.2, 5.402, -9.672], [-2.077, 7.707, -8.054], [-1.906, 2.697, -7.673], [-3.844, 4.072, -7.673], [-0.121, 4.217, -7.784], [-3.729, 9.495, -7.636], [1.887, 2.932, -7.602], [-1.941, 6.826, -5.82], [-5.76, 6.85, -5.777], [-1.911, 1.32, -5.769], [-3.857, 5.438, -5.746], [0.055, 0.012, -5.75], [-0.033, 5.464, -5.78], [-3.846, 4.08, -3.846], [-3.846, 9.519, -3.846], [0.0, 4.08, -3.846], [-1.923, 8.159, -3.846], [1.923, 2.72, -3.846], [-1.923, 2.72, -3.846], [-1.923, 6.8, -1.923], [-5.77, 6.8, -1.923], [-1.923, 1.36, -1.923], [-3.846, 5.44, -1.923], [0.0, 0.0, -1.923], [0.0, 5.44, -1.923], [-3.846, 4.08, 0.0], [-3.846, 9.519, 0.0], [0.0, 4.08, 0.0], [-1.923, 8.159, 0.0], [1.923, 2.72, 0.0], [-1.923, 2.72, 0.0], [-1.923, 6.8, 1.923], [-5.77, 6.8, 1.923], [-1.923, 1.36, 1.923], [-3.846, 5.44, 1.923], [0.0, 0.0, 1.923], [0.0, 5.44, 1.923], [-3.846, 4.08, 3.846], [-3.846, 9.519, 3.846], [0.0, 4.08, 3.846], [-1.923, 8.159, 3.846], [1.923, 2.72, 3.846], [-1.923, 2.72, 3.846], [-1.948, 6.732, 5.712], [-5.794, 6.824, 5.807], [-1.883, 1.356, 5.755], [-3.901, 5.43, 5.789], [0.015, -0.012, 5.78], [0.026, 5.468, 5.748], [-1.924, 2.742, 7.642], [-1.96, 8.042, 7.608], [-3.879, 4.034, 7.69], [-3.865, 9.536, 7.721], [0.031, 4.181, 7.678], [-5.734, 8.13, 7.78], [-2.089, 1.466, 9.596], [-2.001, 9.508, 9.588], [0.07, 3.006, 9.759], [-1.989, 6.825, 9.703], [3.617, 5.477, 9.774], [-5.797, 6.72, 9.756], [-3.393, 4.84, 9.898], [-0.073, 5.615, 10.338], [-2.215, 3.341, 11.271], [1.96, 4.302, 11.288], [-3.26, 7.97, 11.31], [-4.955, 5.306, 11.565], [-0.125, 1.68, 11.791], [-0.855, 8.254, 12.263], [-3.453, 10.209, 12.345], [-2.593, 5.711, 12.4], [-5.446, 7.554, 12.42], [-0.199, 4.092, 12.544], [1.411, 6.524, 12.55], [-3.078, 7.953, 14.015], [-2.496, 3.442, 14.048], [-5.014, 5.234, 14.096], [2.01, 4.355, 14.102], [0.06, 1.602, 14.234], [-0.598, 6.192, 14.322], [-3.428, 10.161, 15.446], [-5.32, 7.543, 15.451], [-2.864, 5.665, 15.473], [-0.863, 8.504, 15.48], [-0.242, 3.856, 15.502], [1.674, 6.642, 15.513], [-5.103, 5.301, 16.733], [-2.468, 3.443, 16.72], [0.118, 1.578, 16.776], [-3.072, 7.926, 16.701], [-0.586, 6.162, 16.816], [1.986, 4.375, 16.726], [-3.458, 10.201, 18.037], [-0.869, 8.45, 18.049], [1.684, 6.625, 18.069], [-5.349, 7.549, 18.041], [-2.833, 5.69, 18.051], [-0.235, 3.876, 18.063], [-5.09, 5.278, 19.374], [-2.47, 3.451, 19.378], [0.111, 1.588, 19.382], [-3.092, 7.954, 19.369], [-0.583, 6.155, 19.392], [1.998, 4.368, 19.378], [-3.458, 10.209, 20.621], [-0.864, 8.443, 20.62], [1.679, 6.631, 20.628], [-5.355, 7.549, 20.621], [-2.841, 5.703, 20.621], [-0.221, 3.866, 20.626], [-5.07, 5.26, 21.954], [-2.474, 3.454, 21.95], [0.083, 1.607, 21.956], [-3.116, 7.972, 21.95], [-0.574, 6.15, 21.946], [2.002, 4.364, 21.959], [-3.449, 10.224, 23.276], [-0.866, 8.427, 23.25], [1.67, 6.631, 23.255], [-5.37, 7.544, 23.252], [-2.836, 5.718, 23.25], [-0.207, 3.86, 23.258]]}, "structure_relaxed_in_r2scan": {"lattice_angstrom": [[3.846, 5.44, 0.0], [-7.693, 5.44, 0.0], [0.864, -4.661, 40.394]], "species": ["Cu", "Cu", "Cu", "Cu", "Cu", "Cu", "Ti", "Ti", "Ti", "Ti", "Ti", "Ti", "Ti", "Ti", "Ti", "Ti", "Ti", "Ti", "Si", "Si", "Si", "Si", "Si", "Si", "Si", "Ti", "Si", "Ti", "Si", "Si", "Si", "Si", "Si", "Si", "Si", "Si", "Si", "Si", "Si", "Si", "Si", "Si", "Si", "Si", "Si", "Si", "Si", "Si", "Si", "Si", "Si", "Si", "Si", "Si", "Si", "Si", "Si", "Si", "Si", "Si", "Si", "Si", "Si", "Si", "Si", "Si", "Si", "Si", "Si", "Si", "Si", "Si", "Si", "Si", "Si", "Si", "Si", "Si", "Si", "Si", "Si", "Si", "Si", "Si", "Si", "Si", "Si", "Ti", "Ti", "Si", "Si", "Si", "Si", "Si", "Si", "Si", "Si", "Si", "Si", "Ti", "Ti", "Ti", "Ti", "Ti", "Ti", "Ti", "Ti", "Ti", "Ti", "Ti", "Ti", "Cu", "Cu", "Cu", "Cu", "Cu", "Cu", "Cu", "Cu", "Cu", "Cu", "Cu", "Cu", "Ti", "Ti", "Ti", "Ti", "Ti", "Ti", "Cu", "Cu", "Cu", "Cu", "Cu", "Cu", "Cu", "Cu", "Cu", "Cu", "Cu", "Cu", "Ti", "Ti", "Ti", "Ti", "Ti", "Ti", "Cu", "Cu", "Cu", "Cu", "Cu", "Cu"], "cartesian_positions_angstrom": [[-3.311, 8.114, -15.848], [-5.265, 5.348, -15.86], [-0.742, 6.236, -15.834], [-0.116, 1.776, -15.819], [1.766, 4.472, -15.825], [-2.658, 3.579, -15.828], [-5.572, 7.645, -14.473], [-3.005, 5.838, -14.498], [-1.049, 8.502, -14.461], [-3.668, 10.373, -14.468], [1.493, 6.752, -14.482], [-0.443, 4.024, -14.368], [-3.305, 8.136, -12.938], [-5.284, 5.316, -13.017], [1.871, 4.43, -12.793], [-0.051, 1.751, -12.79], [-2.711, 3.705, -12.796], [-0.901, 6.247, -12.767], [-1.089, 8.532, -11.775], [1.41, 6.814, -11.978], [-3.554, 10.309, -11.721], [-5.367, 7.504, -11.657], [-0.305, 4.027, -11.54], [-3.321, 5.997, -11.606], [-1.14, 2.253, -10.196], [-5.597, 4.367, -9.713], [1.493, 5.275, -10.259], [0.196, 7.704, -9.737], [-7.724, 5.654, -9.486], [-5.63, 6.932, -9.401], [-3.311, 5.951, -9.226], [-0.761, 5.356, -9.432], [-2.032, 7.728, -8.12], [-1.944, 2.656, -7.719], [-3.808, 4.156, -7.779], [-0.091, 4.073, -7.592], [-3.678, 9.546, -7.68], [1.966, 2.903, -7.602], [-1.938, 6.851, -5.86], [-5.74, 6.84, -5.775], [-1.934, 1.31, -5.783], [-3.84, 5.427, -5.782], [0.056, 0.013, -5.76], [-0.048, 5.46, -5.727], [-3.846, 4.08, -3.846], [-3.846, 9.519, -3.846], [0.0, 4.08, -3.846], [-1.923, 8.159, -3.846], [1.923, 2.72, -3.846], [-1.923, 2.72, -3.846], [-1.923, 6.8, -1.923], [-5.77, 6.8, -1.923], [-1.923, 1.36, -1.923], [-3.846, 5.44, -1.923], [0.0, 0.0, -1.923], [0.0, 5.44, -1.923], [-3.846, 4.08, 0.0], [-3.846, 9.519, 0.0], [0.0, 4.08, 0.0], [-1.923, 8.159, 0.0], [1.923, 2.72, 0.0], [-1.923, 2.72, 0.0], [-1.923, 6.8, 1.923], [-5.77, 6.8, 1.923], [-1.923, 1.36, 1.923], [-3.846, 5.44, 1.923], [0.0, 0.0, 1.923], [0.0, 5.44, 1.923], [-3.846, 4.08, 3.846], [-3.846, 9.519, 3.846], [0.0, 4.08, 3.846], [-1.923, 8.159, 3.846], [1.923, 2.72, 3.846], [-1.923, 2.72, 3.846], [-1.94, 6.742, 5.706], [-5.794, 6.829, 5.804], [-1.883, 1.349, 5.735], [-3.895, 5.451, 5.769], [0.015, -0.021, 5.791], [0.027, 5.464, 5.756], [-1.923, 2.751, 7.591], [-1.965, 8.096, 7.569], [-3.861, 4.049, 7.644], [-3.9, 9.552, 7.747], [0.059, 4.182, 7.7], [-5.741, 8.109, 7.786], [-2.14, 1.452, 9.515], [-1.972, 9.522, 9.596], [0.002, 2.886, 9.734], [-1.909, 6.865, 9.676], [3.615, 5.483, 9.832], [-5.766, 6.717, 9.822], [-3.353, 4.942, 9.823], [-0.056, 5.504, 10.188], [-2.224, 3.383, 11.167], [2.002, 4.232, 11.239], [-3.341, 7.971, 11.197], [-4.901, 5.22, 11.594], [-0.036, 1.689, 11.812], [-0.879, 8.104, 12.134], [-3.412, 10.193, 12.35], [-2.541, 5.732, 12.393], [-5.401, 7.506, 12.471], [-0.183, 4.124, 12.489], [1.47, 6.529, 12.408], [-3.045, 7.935, 13.974], [-2.49, 3.424, 13.939], [-4.98, 5.192, 14.095], [2.046, 4.359, 14.047], [0.116, 1.598, 14.232], [-0.543, 6.218, 14.253], [-3.406, 10.146, 15.426], [-5.27, 7.535, 15.423], [-2.801, 5.648, 15.441], [-0.836, 8.475, 15.469], [-0.248, 3.881, 15.447], [1.72, 6.636, 15.465], [-5.058, 5.288, 16.713], [-2.449, 3.427, 16.675], [0.156, 1.585, 16.758], [-3.038, 7.909, 16.676], [-0.544, 6.155, 16.778], [2.004, 4.361, 16.689], [-3.428, 10.186, 18.026], [-0.842, 8.44, 18.042], [1.719, 6.615, 18.048], [-5.31, 7.541, 18.033], [-2.794, 5.678, 18.038], [-0.214, 3.867, 18.04], [-5.06, 5.27, 19.387], [-2.445, 3.434, 19.383], [0.141, 1.582, 19.39], [-3.06, 7.938, 19.386], [-0.546, 6.146, 19.392], [2.011, 4.361, 19.384], [-3.438, 10.194, 20.614], [-0.835, 8.433, 20.617], [1.713, 6.62, 20.619], [-5.32, 7.542, 20.617], [-2.806, 5.686, 20.616], [-0.206, 3.858, 20.615], [-5.047, 5.251, 21.972], [-2.449, 3.44, 21.965], [0.122, 1.598, 21.971], [-3.082, 7.961, 21.976], [-0.544, 6.142, 21.958], [2.024, 4.351, 21.972], [-3.429, 10.213, 23.306], [-0.838, 8.419, 23.275], [1.7, 6.62, 23.267], [-5.329, 7.53, 23.282], [-2.809, 5.705, 23.274], [-0.201, 3.862, 23.276]]}}], "notes_on_the_results": {"notes": ["the chemical potentials given are in the middle of the range that the two crystals allow; the search could add or remove atoms at those, as if from a reservoir, and the interface energy includes what that gained; had the two crystals been their only source, with pure elements left over, the same cells would give about 0.2 J/m², or less if those elements reacted in turn", "at electron barriers under 0.11 eV the Fermi level is inside r²SCAN's own conduction band, whose electrons may hold the barrier up", "in all of its cells the two crystals have mixed, so the interface isn't abrupt: the barrier there is that of the mixed layer found, and not of the contact's own crystal and face, and the interface energy includes the heat of that reaction, as far as this thin cell and short search let it go"]}, "run_times": ["structure search with the learned potential PET-MAD, 3 runs (153 to 217 atoms): 803 to 1,629 s each on 16 vCPUs (AMD EPYC).", "r²SCAN relaxation in our DFT code, 3 runs (153 to 217 atoms): 237 to 455 s each on 16 vCPUs (AMD EPYC, Intel Xeon).", "r²SCAN single point in our DFT code (217 atoms): 769 s on 60 vCPUs (AMD EPYC).", "r²SCAN single point in our DFT code, 2 runs (153 to 216 atoms): 195 to 201 s each on 16 vCPUs (AMD EPYC, Intel Xeon)."]}